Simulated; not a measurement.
{"formula": "Ca2La2Rh3", "space_group": "R-3m", "property": "optical response and colour of a metal", "method": {"name": "r²SCAN", "program": "dft", "known_error": "In our tests on 21 metals, its reflectance near 633 nm missed the measured one by 4 percentage points in the median, but by 19 to 28 in copper, TiN and AuAl₂, and in an earlier test by 38 in VN."}, "notes": ["The spectrum is that of independent particles, without local fields or spin–orbit coupling. The free electrons' damping isn't calculated, but taken as 0.1 eV. The transitions between bands are smeared by 0.1 eV, and their lifetimes, which would smooth peaks and dips, are left out.", "A reflectance is a flat surface's at normal incidence, and the colour is that of its mirror reflection in daylight. They and ε are means over polarisations. The film is free-standing and has that mean ε, and the sunlight is AM1.5G. The sphere is far smaller than the wavelength, and a value for a range is a mean over photon energy.", "r²SCAN misplaces the f levels of La, so the transitions from or to them are unreliable.", "The lowest plasmon is taken as the first energy at which ε₁ rises through zero with an ε₂ under 2, or under 5 if that zero is sharp. The strongest peak of energy loss can lie far higher. Over 8 eV ε₁ often grazes zero, so the plasmon can be many eV wide, and another zero could have counted. Its energy hasn't been tested against measurement."], "values": {"unscreened_plasma_energy_of_free_electrons_eV": 3.25, "least_unscreened_plasma_energy_over_polarisations_eV": 1.85, "polarisation_of_plasmon_and_onset": "across c", "lowest_plasmon_eV": 10.87, "interband_onset_eV": null, "reflectance_percent": {"450 nm": 42, "550 nm": 50, "633 nm": 56, "650 nm": 57}, "permittivity_at_633_nm": {"ε1": -4.6, "ε2": 16}, "interband_ε2": {"0.5 eV": 28, "0.75 eV": 44, "1 eV": 44, "1.25 eV": 32, "1.5 eV": 24, "2 eV": 15, "3 eV": 10, "5 eV": 8.7}, "plasmonic_quality_−ε1/ε2_at_633_nm": 0.28, "colour_CIELAB": {"L*": 76, "a*": 3, "b*": 9, "C*": 10}, "sunlight_absorbed_by_an_opaque_piece_percent": 44, "daylight_through_a_10_nm_film_percent": 34, "width_of_hyperbolic_range_eV": 0.0, "absorption_of_a_small_sphere_in_water_um2_per_um3": {"400 to 700 nm": 21, "700 to 1350 nm": 5.2}, "mean_interband_ε2_from_800_to_2500_nm": 36}, "structure": {"cell": {"a": 4.915, "c": 24.429}, "sites": [["Ca", "6c", 0, 0, 0.1281], ["La", "6c", 0, 0, 0.3796], ["Rh", "3a", 0, 0, 0], ["Rh", "6c", 0, 0, 0.2568]], "relaxed_in": "r²SCAN", "starting_structure": "a calculated one from the Alexandria database"}, "ground_state": {"method": "r²SCAN", "program": "dft", "energy_above_hull_meV_per_atom": 62, "magnetic_order": "none"}, "notes_on_the_results": {"notes": ["The free electrons' plasma energy is 3.25 eV (3.8 across c and 1.8 along c). The plasmon is given for light polarised across c, where the crystal conducts best. That polarisation's ε₁ first rises through zero at 0.62 eV, but with an ε₂ of 37 that is too damped to count as a plasmon. The lowest zero that is sharp, or has little loss, is the plasmon at 10.87 eV.", "Up to 8 eV, the mean ε₂ of the transitions between bands has a local peak of 48 at 0.9 eV. For light polarised across c, the ε₂ of the transitions between bands is already over 1 at 0.3 eV, the lowest energy that is looked at, so no onset is given. A clear window, in which it stays under 1 just above the plasmon, is looked for only where the plasmon lies under 5 eV.", "At 633 nm, depending on the polarisation, it reflects 58% across c and 54% along c, a contrast of 3 points by the unrounded values.", "The absorption of a small sphere of it in water has no strong, clear peak between 0.5 and 5 eV, but rises to 58 μm² per μm³ by 5 eV. The sphere's plasmon needs ε₁ near −3.5 and a small ε₂.", "From 3.71 eV to 4.59 eV, ε₁ is negative for one polarisation and positive for another, and that is the widest of several such stretches. But to count as hyperbolic it has to be larger in size than ε₂ in both, and no such range is 0.05 eV wide. Within that stretch it comes nearest at 4.30 eV, where ε is −1.4 + 8.3i across c and 1.4 + 8.1i along c."]}, "run_times": {"this_property": ["r²SCAN single point with independent-particle optics (7 atoms, 392 k-points, 146 bands, k·p interpolation between the k-points): 65 s on 4 vCPUs (AMD EPYC)."]}}